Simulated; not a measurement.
{"formula": "Ba2AgAuZn", "space_group": "P2_1/m", "property": "relaxed structure and formation energy", "method": {"name": "r²SCAN", "program": "dft", "known_error": "On alloys and other crystals with few anions or none in our tests, it missed measured formation enthalpies by 0.05 eV per atom and volumes by 1.5% on average. Its competing phases and elements may have used any of our builds. Put on one zero, their energies agreed within 0.13 meV per atom in nine of ten, but about one magnetic run in fifty ended in another state."}, "notes": ["A learned potential took the relaxation's first steps, and DFT finished it. No distortion of lower symmetry was looked for, except any that an order of spins or orbitals brings, so the crystal may be unstable against one.", "The values with spin–orbit coupling rest on a further run, with no atom moved. All the others leave it out.", "The hull is built from a list of measured and predicted phases of these elements, in the same method. Most of those were relaxed by a learned potential and then loosely by DFT, which in a few left the potential's cell as it was.", "In our tests the cohesive energies of 22 transition metals missed by 0.4 eV per atom on average, and a compound carries its elements' errors in proportion.", "The states at the Fermi level are averaged over about 0.1 eV.", "A label such as Ba1 counts that element's sites, in the structure's order.", "The formation energy is relative to bcc Ba, fcc Ag, fcc Au and hcp Zn.", "Our list of phases has no other structure of this formula, so none was compared."], "values": {"formation_energy_eV_per_atom": -0.436, "energy_above_hull_meV_per_atom": 42, "cohesive_energy_eV_per_atom": 2.8, "band_gap_eV": 0.0, "states_at_fermi_level_per_eV_per_atom": 0.56, "unenhanced_sommerfeld_coefficient_mJ_per_K2_per_mol_of_atoms": 1.31, "density_g_per_cm3": 6.73, "volume_Å3_per_atom": 31.82, "magnetic_order": "none", "formation_energy_with_spin_orbit_eV_per_atom": -0.436, "band_gap_with_spin_orbit_eV": 0.0, "states_at_fermi_level_with_spin_orbit_per_eV_per_atom": 0.57, "dimensions_of_bonding": 3, "is_polar": false, "nearest_neighbours_Å": {"Ag–Zn": 2.68, "Au–Zn": 2.7, "Ba–Au": 3.33}, "neighbours": {"Ba1": "3 Au (2 at 3.33 and 1 at 3.43 Å), 3 Ag (1 at 3.44 and 2 at 3.80 Å), 3 Zn (1 at 3.61 and 2 at 3.70 Å) and 4 Ba (1 at 4.15, 2 at 4.20 and 1 at 4.29 Å)", "Ba2": "3 Au (2 at 3.33 and 1 at 3.55 Å), 3 Ag (2 at 3.43 and 1 at 3.56 Å), 3 Zn at 3.47 Å and 2 Ba at 4.15 and 4.29 Å", "Ag": "3 Zn (2 at 2.68 and 1 at 2.94 Å) and 6 Ba at 3.43 to 3.80 Å", "Au": "1 Zn at 2.70 Å, 2 Au at 2.99 Å and 6 Ba (4 at 3.33, 1 at 3.43 and 1 at 3.55 Å)", "Zn": "3 Ag (2 at 2.68 and 1 at 2.94 Å), 1 Au at 2.70 Å and 6 Ba (3 at 3.47, 1 at 3.61 and 2 at 3.70 Å)"}, "shortest_distances_of_other_pairs_Å": {"Zn–Zn": 3.92}, "lowest_mixture_of_other_formulas": [{"formula": "Ba2AgAu", "space_group": "Pmc2_1", "share_of_atoms": 0.32, "formation_energy_eV_per_atom": -0.529, "structure_is_from": "OQMD"}, {"formula": "Ba4AgAu3", "space_group": "Pm", "share_of_atoms": 0.32, "formation_energy_eV_per_atom": -0.66, "structure_is_from": "OQMD"}, {"formula": "BaZn5", "space_group": "Cmcm", "share_of_atoms": 0.24, "formation_energy_eV_per_atom": -0.26, "structure_is_from": "the Materials Project"}, {"formula": "BaAg2", "space_group": "P6/mmm", "share_of_atoms": 0.12, "formation_energy_eV_per_atom": -0.291, "structure_is_from": "the Materials Project"}], "energy_above_that_mixture_meV_per_atom": 42}, "structure": {"cell": {"a": 8.258, "b": 4.792, "c": 8.716, "beta": 112.7}, "sites": [["Ba", "2e", 0.0741, 0.25, 0.2141], ["Ba", "2e", 0.6274, 0.25, 0.3228], ["Ag", "2e", 0.6498, 0.25, 0.9228], ["Au", "2e", 0.0724, 0.25, 0.6068], ["Zn", "2e", 0.2962, 0.25, 0.9292]], "relaxed_in": "r²SCAN", "before_relaxation": {"source": "a calculated one from the Alexandria database", "space_group": "P2_1/m", "cell": {"a": 8.311, "b": 4.839, "c": 8.724, "beta": 112.08}, "sites": [["Ba", "2e", 0.0738, 0.25, 0.2134], ["Ba", "2e", 0.6275, 0.25, 0.3283], ["Ag", "2e", 0.652, 0.25, 0.9156], ["Au", "2e", 0.0727, 0.25, 0.6053], ["Zn", "2e", 0.2986, 0.25, 0.9287]]}}, "notes_on_the_results": {"notes": ["The BaAg₂ in the mixture lies 7 meV per atom below a measured form, which is in space group Imma (COD 2009180).", "No lower state came from starting with parallel or opposed spins."]}, "run_times": {"relaxation_and_ground_state": ["The learned potential PET-MAD, first guess at the structure, which DFT may not use (10 atoms): 13 s on 4 vCPUs (AMD EPYC).", "r²SCAN single point, 2 runs (10 atoms): 15 s (96 k-points, light settings) and 20 s (32 k-points, spin-polarised) on 4 vCPUs (AMD EPYC).", "r²SCAN single point, 9 runs: from 12 s (10 atoms, 96 k-points, spin-polarised, light settings) to 33 s (20 atoms, 48 k-points, spin-polarised, light settings) on 16 vCPUs, summing to 2.5 min.", "r²SCAN relaxation (10 atoms, 120 k-points, 5 steps): 16 s on 16 vCPUs (AMD EPYC).", "r²SCAN single point with band energies (10 atoms, 144 k-points, bands at 216 k-points): 18 s on 16 vCPUs (AMD EPYC).", "r²SCAN single point with density of states (10 atoms, 54 k-points, 432-point k-mesh for the density of states): 16 s on 16 vCPUs (AMD EPYC).", "r²SCAN+SOC single point with density of states (10 atoms, 54 k-points, 432-point k-mesh for the density of states): 58 s on 16 vCPUs (AMD EPYC).", "Together these used 72 vCPU-minutes."]}}